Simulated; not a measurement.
{"formula": "ScNiSi2", "space_group": "Cmcm", "property": "orbital make-up of the electronic states", "method": {"name": "r²SCAN, with Löwdin's projections of the states", "program": "our DFT code", "known_error": "In our tests on 61 crystals, our DFT code and VASP agreed within 0.05 eV on a centre and 1 point on a share nine times in ten, but another choice of orbitals often changes a share by 10 to 60% of itself, and typically moves a centre by 0.1 eV, or by 0.3 for an early metal's d and 0.7 for a metal's p."}, "notes": ["Our DFT code projects the states on free atoms' orbitals, made orthogonal by Löwdin's method, and our own script averages over energy, so counts and shares are approximate.", "A shell's centre is the mean energy of the middle 80% of its filled states, over all its element's atoms, and its marks are the means around their 10% and 90% points. Its count includes its share of the bonds, so a formally empty shell has one too.", "Energies are from the Fermi level, and states are counted down to −12 eV, or −17 for Sc 3d and Si 3p. A shell may have gaps between its marks, so its centre is a mean and needn't be a level. Weight in a distant band can pull a mark far out, and the centre too.", "Densities of states are of both spins, and are converged to about 5%, except beside narrow peaks and in dips. Those at the Fermi level are averaged over about 0.1 eV, so beside a steep edge they take in its tail.", "The rest of the states lies in shells that aren't named, such as most elements' outer s, or in no orbital, as between the atoms. Most metals' empty p shells aren't projected on, so their neighbours' counts and shares take in part of that weight.", "The d shell of Sc is wide enough to take in part of the neighbours' states, so its weight in the filled states and at the Fermi level can be too high."], "values": {"filled_shells": {"Sc 3d": {"electrons_per_atom": 1.9, "centre_eV": -2.38, "lower_mark_eV": -6.8, "upper_mark_eV": -0.4}, "Ni 3d": {"electrons_per_atom": 8.9, "centre_eV": -2.79, "lower_mark_eV": -4.4, "upper_mark_eV": -1.4}, "Si 3p": {"electrons_per_atom": 3.1, "centre_eV": -4.18, "lower_mark_eV": -8.5, "upper_mark_eV": -1.1}}, "states_at_the_fermi_level_per_eV_per_atom": 0.36, "mean_states_per_eV_per_atom_in_ranges_from_the_fermi_level": {"−1.5 to 0 eV": 0.49, "−0.3 to 0 eV": 0.35, "0 to 0.3 eV": 0.35, "0 to 1.5 eV": 0.31}, "shares_at_the_fermi_level_percent": {"Sc 3d": 43, "Si 3p": 24, "Ni 3d": 21, "the rest": 12}, "states_at_the_fermi_level_per_eV_per_atom_of_its_element": {"Sc 3d": 0.62, "Ni 3d": 0.3, "Si 3p": 0.18}}, "structure": {"cell": {"a": 3.738, "b": 16.669, "c": 3.779}, "sites": [["Sc", "4c", 0, 0.102, 0.25], ["Ni", "4c", 0, 0.3283, 0.25], ["Si", "4c", 0, 0.4598, 0.25], ["Si", "4c", 0, 0.7492, 0.25]], "relaxed_in": "r²SCAN", "starting_structure": "a calculated one from the Alexandria database"}, "ground_state": {"method": "r²SCAN", "program": "our DFT code", "energy_above_hull_meV_per_atom": 0, "magnetic_order": "none"}, "notes_on_the_results": {"notes": ["Within 1.5 eV of the Fermi level the density of states, per eV and atom and averaged over about 0.1 eV, is highest (0.64) at −1.10 eV. Within 1.5 eV of the Fermi level it is lowest (0.18) at +0.85 eV."]}, "run_times": {"this_property": ["Our DFT code, r²SCAN single point with density of states (8 atoms, 900 k-points, 5,508-point k-mesh for the density of states): 30 s on 16 vCPUs (Intel Xeon)."]}}